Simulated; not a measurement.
{"material": "amorphous Si₀.₇Zr₀.₃O₁.₄₅N₀.₃₆ on monolayer WSe₂", "family": "amorphous insulators on monolayer channels", "design": {"channel": "WSe2", "host": "Si", "guest": "Zr", "share": 0.3, "nitrogen": 0.2}, "what": "one periodic stack of amorphous Si₀.₇Zr₀.₃O₁.₄₅N₀.₃₆ and monolayer WSe₂, with two interfaces", "formula": "W12Zr14H8N18O71Se24Si33", "method": "A stack is periodic, with one perfect trigonal prismatic sheet of 12 formula units between the two faces of a film of the insulator. The film was melted and quenched alone by the learned potential PET-MAD, with every mass set to 25 u, and four hydrogens on each face, which extra anions balance (two H₂O in an oxide). Restraints kept it within 21 Å, the anions apart, and each hydrogen on an anion near its face. That potential, with D3's dispersion, laid the sheet on the film and set the stack's height. Then r²SCAN+rVV10 relaxed its atoms for up to about eight steps at Γ, and r²SCAN at one other k-point lined up the sheet and the film's middle by the potentials at their atoms. The insulator's edges are medians over 6 cells of the glass alone, which PET-MAD quenched and r²SCAN relaxed. They are from PBE0 with 1/ε∞ of exact exchange, in one snapshot of PET-MAD's zero-point and 300 K vibrations. The sheet is cut from the 2H crystal, as r²SCAN+rVV10 relaxes that. Its edges are the free sheet's in HSE06, each moved as spin–orbit coupling moves r²SCAN's. The code is our DFT code, but for the crystal, the spin–orbit shifts and the glass's ε∞, which are VASP's.", "check_against_measurements": {"summary": "This method failed its check, against 20 barriers for holes by photoemission on MoS₂ and WS₂ of one or more layers. A change of insulator was 1.31 eV off (root mean square), where 0.5 was allowed and predicting no change gives 1.28. The values were 1.0 eV off, and the worst, one each of TiO₂ and ZnO, 2.5 eV. Three changes of channel on silica were 0.95 eV off, against 0.57. Six conduction edges by internal photoemission were from 0.4 eV too low to 1.4 eV too high. These figures are from before hydrogen was tethered to the anions in the melt. The channel's gap, which the barrier for electrons subtracts, is unchecked, as are the density, the permittivity and the bonds.", "properties": {}}, "caveats": ["The barriers rest on the dipoles of the film's faces, which the potential and the assumed amount of hydrogen set, and the standard errors leave that out. The potential feels no long-range field, and nothing keeps a film unpolarised. So a stack's barriers are for the film's middle, between faces whose own can differ by 2 eV. An insulator that is grown on a sheet may meet it quite differently, and its screening of the sheet's gap isn't included.", "A stack has a gap if r²SCAN gives it over 0.3 eV at its one k-point. The others are averaged in, and the mean is unsound if they are the majority.", "By our own rule, a cell is partly crystallised if its cations' strongest Bragg peak is over half a perfect crystal's. Glassy ones have 0.15 to 0.4 of it, and some lie between.", "The hybrid's gaps of these glasses can miss those of real films by about 2 eV either way. Silica's is 9.9 eV against a measured 8.9 (Afanas'ev and Stesmans, 2000).", "The quick quench leaves defects in some films, such as molecules of water, or silicon with under four anions."], "against_photoemission": "This very pair wasn't compared. In the check's SiO₂ on multilayer WSe₂, the insulator's conduction edge over the channel's valence edge is 0.41 eV below one group's measured value. Nitrogen moves the valence edge, and this design may miss by another amount.", "this_stack": {"electron_barrier_ev": 1.05, "hole_barrier_ev": 3.679, "r2scan_gap_at_one_k_point_ev": 1.964}, "mean_of_all_stacks": {"electron_barrier_ev": 1.341, "hole_barrier_ev": 3.385, "percent_with_a_gap": 93.75}, "partly_crystallised": false, "strongest_bragg_peak_of_the_cations": 0.25, "closest_pair_across_without_hydrogen": {"atoms": "Se–N", "angstrom": 3.23}, "hydrogens_on_no_anion": 0, "oxygens_with_two_or_more_hydrogens": 0, "silicons_with_under_four_anions": 0, "quench_ps": 13.8, "structure_from_learned_potential": {"lattice_angstrom": [[11.424, 0.0, 0.0], [-5.712, 9.894, 0.0], [0.0, 0.0, 27.596]], "sites_fractional": [["W", 0.1551, 0.6543, 0.0483], ["Se", 0.8216, 0.3201, 0.9878], ["Se", 0.8207, 0.3199, 0.1082], ["W", 0.3213, 0.9876, 0.0481], ["Se", 0.9881, 0.654, 0.9878], ["Se", 0.987, 0.6527, 0.1076], ["W", 0.1547, 0.1539, 0.0483], ["Se", 0.8211, 0.8202, 0.9875], ["Se", 0.8202, 0.8204, 0.108], ["W", 0.3217, 0.4873, 0.0483], ["Se", 0.9875, 0.1521, 0.9885], ["Se", 0.9871, 0.153, 0.1085], ["W", 0.4873, 0.82, 0.0478], ["Se", 0.1556, 0.4886, 0.9886], ["Se", 0.1544, 0.4869, 0.1086], ["W", 0.4874, 0.3204, 0.0481], ["Se", 0.1545, 0.9872, 0.9878], ["Se", 0.1539, 0.9868, 0.1082], ["W", 0.6541, 0.6538, 0.0479], ["Se", 0.321, 0.3207, 0.9878], ["Se", 0.321, 0.3204, 0.1086], ["W", 0.8203, 0.9864, 0.048], ["Se", 0.4878, 0.6536, 0.9875], ["Se", 0.4879, 0.6543, 0.1084], ["W", 0.6541, 0.1537, 0.0479], ["Se", 0.3207, 0.8206, 0.9877], ["Se", 0.3214, 0.8209, 0.1084], ["W", 0.8203, 0.4863, 0.0478], ["Se", 0.4877, 0.1541, 0.9877], ["Se", 0.4879, 0.154, 0.1085], ["W", 0.9874, 0.8207, 0.0479], ["Se", 0.654, 0.4867, 0.9876], ["Se", 0.6543, 0.4873, 0.1082], ["W", 0.9876, 0.3199, 0.0484], ["Se", 0.6543, 0.9868, 0.9874], ["Se", 0.6533, 0.9862, 0.1076], ["O", 0.1259, 0.6526, 0.8706], ["N", 0.7368, 0.2253, 0.7327], ["O", 0.1859, 0.0648, 0.629], ["O", 0.0818, 0.8162, 0.6639], ["N", 0.7125, 0.7027, 0.3442], ["O", 0.2999, 0.1068, 0.8145], ["O", 0.061, 0.0432, 0.855], ["O", 0.3381, 0.4063, 0.5183], ["Si", 0.8195, 0.8976, 0.7123], ["O", 0.2691, 0.9193, 0.5917], ["Si", 0.4284, 0.609, 0.7838], ["Zr", 0.7476, 0.6062, 0.4709], ["Si", 0.5538, 0.3126, 0.4046], ["Si", 0.6352, 0.6181, 0.2831], ["N", 0.3041, 0.6834, 0.3261], ["O", 0.553, 0.5811, 0.7765], ["O", 0.9811, 0.8051, 0.2042], ["Zr", 0.673, 0.6015, 0.7194], ["O", 0.2918, 0.3123, 0.433], ["Si", 0.3348, 0.4664, 0.6814], ["O", 0.8699, 0.0945, 0.46], ["O", 0.3331, 0.7317, 0.5987], ["Si", 0.6279, 0.2832, 0.7157], ["N", 0.7323, 0.4548, 0.7214], ["O", 0.0528, 0.6219, 0.2827], ["Si", 0.4159, 0.3914, 0.4719], ["Si", 0.3763, 0.0804, 0.7703], ["O", 0.952, 0.9847, 0.6783], ["Si", 0.2454, 0.4786, 0.5047], ["O", 0.6192, 0.21, 0.5393], ["O", 0.6782, 0.4693, 0.396], ["Zr", 0.9037, 0.5562, 0.6486], ["Si", 0.0276, 0.7242, 0.3166], ["O", 0.9892, 0.3011, 0.3729], ["O", 0.4909, 0.7745, 0.7807], ["Si", 0.0251, 0.9086, 0.4619], ["O", 0.3741, 0.473, 0.3609], ["O", 0.1692, 0.8127, 0.3467], ["O", 0.266, 0.7709, 0.4236], ["O", 0.3997, 0.0266, 0.4424], ["O", 0.6444, 0.8232, 0.4737], ["Si", 0.8424, 0.0657, 0.2591], ["Si", 0.0107, 0.666, 0.8411], ["O", 0.3475, 0.8549, 0.5138], ["O", 0.7687, 0.4525, 0.4945], ["O", 0.0771, 0.7722, 0.7949], ["O", 0.0756, 0.5861, 0.6178], ["O", 0.7349, 0.0872, 0.6491], ["N", 0.8266, 0.782, 0.7489], ["O", 0.182, 0.5017, 0.5526], ["Si", 0.2961, 0.7954, 0.365], ["Si", 0.3088, 0.3131, 0.3726], ["O", 0.6221, 0.0126, 0.4319], ["N", 0.1818, 0.4487, 0.2949], ["Si", 0.0713, 0.2965, 0.324], ["O", 0.1554, 0.8943, 0.4764], ["O", 0.4468, 0.9377, 0.3609], ["O", 0.5449, 0.694, 0.5888], ["O", 0.5542, 0.9579, 0.7103], ["O", 0.4984, 0.2243, 0.7527], ["O", 0.3254, 0.5569, 0.8299], ["N", 0.5141, 0.3187, 0.466], ["O", 0.9145, 0.7175, 0.8628], ["Zr", 0.6429, 0.8752, 0.6152], ["O", 0.9698, 0.9471, 0.5097], ["Si", 0.7134, 0.0793, 0.7092], ["O", 0.0679, 0.0271, 0.7662], ["O", 0.6846, 0.8046, 0.678], ["O", 0.4273, 0.2748, 0.3688], ["O", 0.3051, 0.77, 0.7243], ["N", 0.4967, 0.6385, 0.2878], ["Si", 0.37, 0.8708, 0.5716], ["N", 0.0572, 0.3843, 0.7731], ["O", 0.722, 0.9629, 0.2953], ["Zr", 0.1262, 0.487, 0.8423], ["O", 0.2136, 0.2749, 0.7959], ["N", 0.1529, 0.224, 0.3521], ["O", 0.7713, 0.9279, 0.3891], ["O", 0.9287, 0.5072, 0.8201], ["N", 0.0472, 0.3219, 0.8845], ["O", 0.9993, 0.8341, 0.5831], ["O", 0.5287, 0.9679, 0.5883], ["Si", 0.8817, 0.8467, 0.5535], ["N", 0.9016, 0.7631, 0.4358], ["Zr", 0.9019, 0.8563, 0.3702], ["Zr", 0.8978, 0.416, 0.756], ["O", 0.3611, 0.6257, 0.4825], ["O", 0.7397, 0.7268, 0.2431], ["Si", 0.4462, 0.8678, 0.7514], ["N", 0.3219, 0.517, 0.7376], ["Si", 0.6216, 0.3384, 0.515], ["Si", 0.2075, 0.5789, 0.6035], ["Zr", 0.6015, 0.8069, 0.3375], ["Si", 0.1638, 0.1191, 0.8117], ["N", 0.6551, 0.4853, 0.2937], ["Si", 0.1797, 0.5953, 0.2799], ["Zr", 0.6563, 0.1921, 0.6093], ["O", 0.7979, 0.0184, 0.7358], ["O", 0.9578, 0.2013, 0.285], ["O", 0.4913, 0.7291, 0.3993], ["Si", 0.9027, 0.8375, 0.2471], ["Zr", 0.9149, 0.8633, 0.819], ["O", 0.8105, 0.9196, 0.5823], ["Si", 0.7357, 0.5571, 0.3444], ["O", 0.7626, 0.6176, 0.6437], ["Si", 0.1353, 0.9098, 0.6145], ["N", 0.7639, 0.8869, 0.8462], ["O", 0.9011, 0.6243, 0.3527], ["Zr", 0.1441, 0.7846, 0.7276], ["O", 0.8095, 0.3769, 0.62], ["N", 0.7841, 0.1233, 0.2131], ["O", 0.2566, 0.5009, 0.6407], ["O", 0.2655, 0.0098, 0.7255], ["O", 0.0497, 0.02, 0.42], ["O", 0.2058, 0.2987, 0.7001], ["Si", 0.5035, 0.6903, 0.4537], ["Si", 0.1879, 0.3662, 0.7562], ["O", 0.4224, 0.9715, 0.7856], ["Si", 0.3468, 0.5539, 0.3183], ["Si", 0.5187, 0.0461, 0.4057], ["Zr", 0.1408, 0.0891, 0.6951], ["Si", 0.7325, 0.9675, 0.4417], ["O", 0.0073, 0.5815, 0.7133], ["Zr", 0.0465, 0.2199, 0.4249], ["O", 0.9143, 0.9836, 0.2376], ["Zr", 0.6203, 0.573, 0.5925], ["O", 0.2365, 0.6361, 0.2246], ["O", 0.1252, 0.3812, 0.4692], ["O", 0.4844, 0.4955, 0.6671], ["Si", 0.2869, 0.8822, 0.4648], ["O", 0.5329, 0.5581, 0.4577], ["O", 0.5679, 0.4048, 0.556], ["O", 0.6012, 0.205, 0.3924], ["O", 0.5595, 0.2203, 0.6625], ["N", 0.98, 0.8377, 0.3001], ["N", 0.7642, 0.6861, 0.5381], ["H", 0.9246, 0.7302, 0.1835], ["H", 0.2152, 0.6985, 0.209], ["H", 0.6926, 0.0576, 0.1992], ["H", 0.7886, 0.2125, 0.2195], ["H", 0.0331, 0.3156, 0.9208], ["H", 0.0314, 0.2309, 0.8726], ["H", 0.6717, 0.8528, 0.8312], ["H", 0.7766, 0.9508, 0.8737]]}, "structure_after_r2scan": {"lattice_angstrom": [[11.424, 0.0, 0.0], [-5.712, 9.894, 0.0], [0.0, 0.0, 27.596]], "sites_fractional": [["W", 0.1511, 0.6491, 0.0437], ["Se", 0.817, 0.3144, 0.9827], ["Se", 0.8174, 0.3143, 0.1037], ["W", 0.3172, 0.9812, 0.0434], ["Se", 0.984, 0.6483, 0.9832], ["Se", 0.9829, 0.647, 0.1036], ["W", 0.1512, 0.1477, 0.0435], ["Se", 0.8175, 0.8146, 0.9827], ["Se", 0.8164, 0.8142, 0.104], ["W", 0.318, 0.4813, 0.0435], ["Se", 0.9837, 0.1454, 0.9835], ["Se", 0.9842, 0.1479, 0.1041], ["W", 0.483, 0.8136, 0.0432], ["Se", 0.1525, 0.4844, 0.9836], ["Se", 0.1508, 0.481, 0.104], ["W", 0.4838, 0.3148, 0.0432], ["Se", 0.1507, 0.981, 0.9827], ["Se", 0.151, 0.9815, 0.1041], ["W", 0.6506, 0.6479, 0.0432], ["Se", 0.3169, 0.3145, 0.9826], ["Se", 0.3175, 0.3146, 0.104], ["W", 0.8169, 0.9805, 0.0436], ["Se", 0.484, 0.6477, 0.9826], ["Se", 0.4841, 0.6478, 0.104], ["W", 0.6505, 0.1478, 0.0432], ["Se", 0.3168, 0.8146, 0.9827], ["Se", 0.3177, 0.8152, 0.1041], ["W", 0.8166, 0.4807, 0.0432], ["Se", 0.4837, 0.1479, 0.9827], ["Se", 0.4842, 0.1483, 0.1038], ["W", 0.9839, 0.8152, 0.0435], ["Se", 0.6506, 0.4813, 0.9826], ["Se", 0.6504, 0.4812, 0.1038], ["W", 0.9841, 0.3144, 0.0433], ["Se", 0.6504, 0.9806, 0.9828], ["Se", 0.6493, 0.9802, 0.1034], ["O", 0.1292, 0.6564, 0.8725], ["N", 0.7397, 0.229, 0.733], ["O", 0.1877, 0.0642, 0.6312], ["O", 0.0799, 0.8131, 0.6649], ["N", 0.7129, 0.7035, 0.3452], ["O", 0.3026, 0.1121, 0.8148], ["O", 0.0633, 0.0448, 0.8559], ["O", 0.3389, 0.4077, 0.5196], ["Si", 0.8235, 0.9013, 0.7137], ["O", 0.2671, 0.9166, 0.5926], ["Si", 0.431, 0.6126, 0.7856], ["Zr", 0.7484, 0.6072, 0.4717], ["Si", 0.5552, 0.3144, 0.4059], ["Si", 0.6366, 0.6182, 0.2838], ["N", 0.3059, 0.6845, 0.3278], ["O", 0.5567, 0.5864, 0.7778], ["O", 0.9856, 0.8048, 0.2055], ["Zr", 0.6759, 0.6059, 0.7208], ["O", 0.2923, 0.3127, 0.4344], ["Si", 0.3382, 0.47, 0.6829], ["O", 0.8693, 0.0949, 0.4614], ["O", 0.3334, 0.7308, 0.5987], ["Si", 0.6306, 0.2861, 0.7157], ["N", 0.7357, 0.4577, 0.7201], ["O", 0.053, 0.621, 0.2851], ["Si", 0.4164, 0.3929, 0.473], ["Si", 0.3783, 0.0841, 0.7707], ["O", 0.9544, 0.9872, 0.6789], ["Si", 0.2458, 0.4797, 0.5059], ["O", 0.6188, 0.2104, 0.5402], ["O", 0.6793, 0.4711, 0.3974], ["Zr", 0.9034, 0.5573, 0.6513], ["Si", 0.0286, 0.7252, 0.318], ["O", 0.989, 0.3003, 0.3736], ["O", 0.4915, 0.7776, 0.7829], ["Si", 0.0251, 0.91, 0.4629], ["O", 0.374, 0.473, 0.3627], ["O", 0.1705, 0.8139, 0.348], ["O", 0.2678, 0.7725, 0.4248], ["O", 0.3995, 0.0288, 0.4433], ["O", 0.6452, 0.8237, 0.4748], ["Si", 0.8435, 0.0651, 0.2591], ["Si", 0.0144, 0.6706, 0.8432], ["O", 0.35, 0.858, 0.5146], ["O", 0.7695, 0.4547, 0.4964], ["O", 0.0812, 0.7757, 0.7966], ["O", 0.0771, 0.585, 0.6212], ["O", 0.7375, 0.0892, 0.6504], ["N", 0.8318, 0.786, 0.7502], ["O", 0.1804, 0.5004, 0.554], ["Si", 0.2974, 0.7966, 0.3662], ["Si", 0.3089, 0.3128, 0.3739], ["O", 0.6199, 0.0113, 0.434], ["N", 0.1827, 0.45, 0.2969], ["Si", 0.0717, 0.2955, 0.3246], ["O", 0.1548, 0.8941, 0.4775], ["O", 0.4477, 0.9401, 0.3621], ["O", 0.5472, 0.6955, 0.5913], ["O", 0.5572, 0.9596, 0.7118], ["O", 0.5009, 0.2278, 0.753], ["O", 0.3251, 0.5548, 0.8307], ["N", 0.5153, 0.3209, 0.4673], ["O", 0.9174, 0.7214, 0.8646], ["Zr", 0.6439, 0.8765, 0.6171], ["O", 0.9703, 0.9488, 0.5108], ["Si", 0.7163, 0.0823, 0.7104], ["O", 0.0704, 0.033, 0.7668], ["O", 0.6872, 0.8062, 0.6802], ["O", 0.4282, 0.2752, 0.3705], ["O", 0.3073, 0.7734, 0.7254], ["N", 0.4978, 0.6383, 0.2893], ["Si", 0.3705, 0.8712, 0.5726], ["N", 0.0617, 0.3925, 0.7744], ["O", 0.7251, 0.9602, 0.2962], ["Zr", 0.1277, 0.4899, 0.8455], ["O", 0.2138, 0.2796, 0.7981], ["N", 0.1534, 0.2242, 0.3533], ["O", 0.7703, 0.9281, 0.3899], ["O", 0.932, 0.5118, 0.8222], ["N", 0.0366, 0.3182, 0.8839], ["O", 0.9996, 0.8372, 0.5844], ["O", 0.5284, 0.9677, 0.5898], ["Si", 0.8818, 0.8484, 0.5546], ["N", 0.9002, 0.7653, 0.4369], ["Zr", 0.9018, 0.8572, 0.3705], ["Zr", 0.9003, 0.4184, 0.7587], ["O", 0.3623, 0.6275, 0.4843], ["O", 0.7419, 0.726, 0.244], ["Si", 0.4481, 0.8711, 0.753], ["N", 0.3258, 0.5222, 0.7388], ["Si", 0.6224, 0.3399, 0.5163], ["Si", 0.2077, 0.5785, 0.6049], ["Zr", 0.5997, 0.8077, 0.3379], ["Si", 0.1659, 0.1232, 0.8128], ["N", 0.6542, 0.4848, 0.2954], ["Si", 0.181, 0.5966, 0.2814], ["Zr", 0.6592, 0.1938, 0.61], ["O", 0.8023, 0.0227, 0.737], ["O", 0.9587, 0.2001, 0.2857], ["O", 0.4916, 0.731, 0.4004], ["Si", 0.9048, 0.8375, 0.2472], ["Zr", 0.9173, 0.8669, 0.8213], ["O", 0.8104, 0.9216, 0.5833], ["Si", 0.7362, 0.5584, 0.3455], ["O", 0.7654, 0.6223, 0.6448], ["Si", 0.1349, 0.909, 0.6161], ["N", 0.7632, 0.8873, 0.8462], ["O", 0.9018, 0.6269, 0.3545], ["Zr", 0.1452, 0.7862, 0.7289], ["O", 0.8093, 0.379, 0.6215], ["N", 0.7819, 0.1203, 0.2142], ["O", 0.2598, 0.5023, 0.6418], ["O", 0.2665, 0.0114, 0.7264], ["O", 0.0504, 0.022, 0.4214], ["O", 0.2096, 0.3034, 0.7021], ["Si", 0.5036, 0.6916, 0.4547], ["Si", 0.1916, 0.3723, 0.7581], ["O", 0.4258, 0.9766, 0.7866], ["Si", 0.348, 0.554, 0.3197], ["Si", 0.5194, 0.0479, 0.4071], ["Zr", 0.1427, 0.0937, 0.6963], ["Si", 0.7324, 0.9679, 0.4426], ["O", 0.0085, 0.5839, 0.7159], ["Zr", 0.0466, 0.2214, 0.4258], ["O", 0.916, 0.9833, 0.2384], ["Zr", 0.6221, 0.5737, 0.5941], ["O", 0.2398, 0.6376, 0.2267], ["O", 0.1261, 0.3835, 0.47], ["O", 0.4881, 0.4994, 0.6691], ["Si", 0.2876, 0.884, 0.4658], ["O", 0.5328, 0.5591, 0.4585], ["O", 0.568, 0.4049, 0.5576], ["O", 0.6037, 0.2072, 0.3941], ["O", 0.561, 0.2211, 0.6628], ["N", 0.9796, 0.8372, 0.3011], ["N", 0.764, 0.6869, 0.5395], ["H", 0.9326, 0.7417, 0.1806], ["H", 0.2219, 0.7, 0.2093], ["H", 0.692, 0.0564, 0.1989], ["H", 0.7933, 0.2134, 0.2175], ["H", 0.9955, 0.3077, 0.9172], ["H", 0.0255, 0.2277, 0.8738], ["H", 0.6718, 0.8548, 0.8306], ["H", 0.7698, 0.9388, 0.877]]}, "definitions": "The barrier for holes is the channel's valence edge less the insulator's, and that for electrons is the insulator's conduction edge less the channel's. By our own rule, the glass's valence edge passes over one filled level for every 20 anions, which in oxides usually puts it 0.2 to 0.7 eV under the highest, and with nitrogen can put it further. Its conduction edge passes over up to as many empty levels that are spread over fewer than ten atoms.", "run_times": ["r²SCAN and HSE06 on the channel in our DFT code, 2 runs (3 to 12 atoms): 24 to 45 s each on 16 vCPUs (AMD EPYC, Intel Xeon).", "melt, quench and vibrations of the glass with PET-MAD, 6 runs (113 atoms): 938 to 1,040 s each on 4 vCPUs (Intel Xeon).", "r²SCAN relaxation of the glass in our DFT code, 6 runs (113 atoms): 189 to 367 s each on 16 vCPUs (AMD EPYC).", "levels of the glass in our DFT code, once with HSE06 and twice with dielectric-dependent PBE0, 6 runs (113 atoms): 261 to 456 s each on 16 vCPUs (AMD EPYC, Intel Xeon).", "melt and quench of the film with PET-MAD, 16 runs (144 atoms): 1,112 to 2,999 s each on 4 vCPUs (AMD EPYC, Intel Xeon).", "relaxation of the sheet on the film with PET-MAD and D3, 16 runs (180 atoms): 383 to 967 s each on 4 vCPUs (AMD EPYC, Intel Xeon).", "r²SCAN+rVV10 relaxation of the stack in our DFT code, 16 runs (180 atoms): 77 to 222 s each on 16 vCPUs (AMD EPYC, Intel Xeon)."]}